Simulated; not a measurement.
{"formula": "FrLaMnSe3", "space_group": "Cmcm", "property": "electric field gradients and quadrupole couplings", "method": {"name": "r²SCAN+rVV10", "program": "dft", "known_error": "In our tests on 74 crystals, none a known magnet or with a U, 83 quadrupole couplings lay typically 10% from the measured ones, but small ones can be far off, and in four salts with nearly degenerate d orbitals Fe's Mössbauer splittings were mostly 1.6 to 3 times too large."}, "notes": ["The gradients are for atoms at rest. Vzz is the tensor's principal value of largest size. A coupling is the size of eQVzz/h, for the isotope's tabulated quadrupole moment Q (Stone, IAEA, INDC(NDS)-0833, 2021). A site's number counts its element's sites in the structure's order.", "We haven't compared a gradient at Fr with measurement, so the known error doesn't cover it.", "The gradients are those of the magnetic state, whose order, uneven filling of the orbitals or slight distortion can give a site a gradient or an asymmetry that the structure's symmetry forbids. Where it makes a site's atoms differ, the largest is given. An NQR line leaves out the hyperfine field of that order, which would split it.", "The values leave out spin–orbit coupling.", "The remaining notes are on the crystal's structure and ground state.", "Nearly all the compounds of Fr from which the hull is built are copies of like elements' compounds, so a missing competing phase is likelier than usual.", "Without a U, the gap in r²SCAN+rVV10 of a compound with moments on an open d shell can be several times too narrow.", "r²SCAN+rVV10 can choose the wrong magnetic order, or give one to a crystal that really has none."], "values": {"sites": {"Fr": {"Vzz_1e21_V_per_m2": 10.0, "asymmetry": 0.51}, "La": {"Vzz_1e21_V_per_m2": 6.55, "asymmetry": 0.22, "isotope": "139La", "quadrupole_coupling_size_MHz": 32.6, "highest_NQR_line_MHz": 6.95}, "Mn": {"Vzz_1e21_V_per_m2": -3.82, "asymmetry": 0.36, "Vzz_axis": "along c", "isotope": "55Mn", "quadrupole_coupling_size_MHz": 30.5, "highest_NQR_line_MHz": 8.93}, "Se1": {"Vzz_1e21_V_per_m2": 8.55, "asymmetry": 0.6}, "Se2": {"Vzz_1e21_V_per_m2": 8.38, "asymmetry": 0.2}}}, "structure": {"cell": {"a": 4.37, "b": 15.916, "c": 11.599}, "sites": [["Fr", "4c", 0, 0.2615, 0.25], ["La", "4a", 0, 0, 0], ["Mn", "4c", 0, 0.5406, 0.25], ["Se", "4c", 0, 0.9507, 0.25], ["Se", "8f", 0, 0.379, 0.5654]], "relaxed_in": "r²SCAN+rVV10", "starting_structure": "a guess, made by putting other elements into another crystal's structure, with its cell estimated from like compounds, by learned potentials and a fit to DFT's volumes"}, "ground_state": {"method": "r²SCAN+rVV10", "program": "dft", "energy_above_hull_meV_per_atom": 18, "magnetic_order": "antiferromagnetic"}, "notes_on_the_results": {"notes": ["By Löwdin's projections, Mn's d orbitals hold 5.38 electrons, and dxy + dx²−y² − (dxz + dyz)/2 − dz² is −0.04, with z along the axis of Vzz. These counts move charge from anions to cations, so they compare only between sites with like neighbours, and to about 0.03 electron. A positive imbalance makes Vzz more positive, but uneven p orbitals, which aren't counted, often outweigh it."]}, "run_times": {"this_property": ["r²SCAN+rVV10 single point with electric field gradients (24 atoms, 60 k-points, spin-polarised): 78 s on 16 vCPUs (Intel Xeon).", "r²SCAN+rVV10 single point (24 atoms, 60 k-points, spin-polarised): 2.4 min on 16 vCPUs (Intel Xeon).", "Together these used 60 vCPU-minutes."]}}